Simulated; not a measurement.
{"formula": "RbBrF6", "space_group": "R-3m", "property": "refractive index and optical absorption", "method": {"name": "r²SCAN by independent particles, moved to HSE06's gap, without excitons, local fields, phonons or spin–orbit coupling", "program": "dft", "known_error": "In our tests on 54 crystals with direct gaps over 1.2 eV, it missed the refractive index measured below the gap by 3% on average, while Abbe numbers were about a quarter too high, and absorption near the edge was often only half the measured."}, "notes": ["The onsets rest on HSE06's gap, which is too narrow in such halides, and leave out excitons, which lower a real edge and so take back part of that error. In our tests on five, that gap lay from 1.5 eV under the measured edge of absorption to 0.3 above it.", "Coordinates of k are in the reciprocal axes of the conventional cell.", "The remaining notes are on the crystal's structure and ground state.", "The gap of a halide in r²SCAN is typically 25 to 35% too narrow, by our tests."], "caution": "Some of these results are doubtful; see the notes after them.", "structure": {"cell": {"a": 7.761, "c": 7.575}, "sites": [["Rb", "3a", 0, 0, 0], ["Br", "3b", 0, 0, 0.5], ["F", "18h", 0.1127, 0.8873, 0.6469]], "relaxed_in": "r²SCAN", "starting_structure": "a calculated one from the Materials Cloud three-dimensional crystals database, as copied in the data set Massive Atomic Diversity"}, "values": {"refractive_index_at_long_wavelengths": 1.7, "electronic_permittivity": 2.88, "refractive_index_at_589_nm": 1.74, "refractive_index_at_589_nm_by_polarisation": {"across c": 1.74, "along c": 1.75}, "birefringence_at_long_wavelengths": 0.017, "birefringence_at_589_nm": 0.015, "abbe_number": 22, "onset_of_direct_absorption_at_1_per_μm_eV": 5.2, "onset_above_band_gap_eV": 0.04, "onset_of_direct_absorption_at_10_per_μm_eV": 5.2, "direct_absorption_at_589_nm_per_μm": 0, "efficiency_of_an_ideal_solar_cell_0.5_μm_thick_by_direct_absorption_percent": 0.0}, "ground_state": {"method": "r²SCAN", "program": "dft", "energy_above_hull_meV_per_atom": 0, "magnetic_order": "none"}, "notes_on_the_results": {"notes": ["Every transition is moved up by 0.93 eV, which makes the least direct gap 5.20 eV, as in HSE06. The band gap in HSE06 is 5.16 eV, and without phonons nothing is absorbed between the two.", "The transition across r²SCAN's least direct gap, at a point near k = (0, 0.11, 0.81), is allowed: its Kane energy 2|p|²/m is 1.02 eV, as a mean over polarisations (1.5 across c and 0.00 along c). Another strong transition lies only 0.03 eV higher, and isn't counted.", "Up to 12 eV, the mean ε₂, smoothed, has peaks of 8.3 at 5.4 eV, 1.8 at 7.0 eV and 10 at 8.9 eV.", "Spin–orbit coupling, which is left out, narrows the least direct gap by 0.24 eV, and may move the onsets by as much."]}, "run_times": {"this_property": ["HSE06 single point with band energies (8 atoms, 54 k-points, bands at 6 k-points): 7 s on 16 vCPUs (AMD EPYC).", "r²SCAN single point with independent-particle optics, 2 runs (8 atoms, 128 k-points): 4 s (1 k-point for the optics, 16 empty bands) and 78 s (28 empty bands) on 4 vCPUs (AMD EPYC).", "Together these used 7.3 vCPU-minutes."]}}